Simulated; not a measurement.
{"formula": "ZrRhPdAu", "space_group": "Pmmm", "property": "relaxed structure and formation energy", "method": {"name": "r²SCAN", "program": "our DFT code", "known_error": "On alloys and other crystals with few anions or none in our tests, it missed measured formation enthalpies by 0.05 eV per atom and volumes by 1.5% on average. Its competing phases and elements may have used one too. Put on one zero, their energies agreed within 0.13 meV per atom in nine of ten, but about one magnetic run in fifty ended in another state."}, "notes": ["A learned potential took the relaxation's first steps, and DFT finished it. No distortion of lower symmetry was looked for, except any that an order of spins or orbitals brings, so the crystal may be unstable against one.", "The values with spin–orbit coupling rest on a further run, with no atom moved. All the others leave it out. In our tests on six compounds, our DFT code and VASP differed by 0.01 eV per atom on average in the coupling's effect on the formation energy.", "The hull is built from a list of measured and predicted phases of these elements, in the same method. Most of those were relaxed by a learned potential and then loosely by DFT, which in a few left the potential's cell as it was.", "In our tests the cohesive energies of 22 transition metals missed by 0.4 eV per atom on average, and a compound carries its elements' errors in proportion.", "The states at the Fermi level are averaged over about 0.1 eV.", "The formation energy is relative to ω-Zr (lower in r²SCAN than its usual form), fcc Rh, fcc Pd (ferromagnetic in r²SCAN, unlike the real metal; the moments lower that metal by about 10 meV per Pd atom) and fcc Au.", "Our list of phases has no other structure of this formula, so none was compared."], "values": {"formation_energy_eV_per_atom": -0.754, "energy_above_hull_meV_per_atom": 0, "cohesive_energy_eV_per_atom": 5.42, "band_gap_eV": 0.0, "states_at_fermi_level_per_eV_per_atom": 0.14, "unenhanced_sommerfeld_coefficient_mJ_per_K2_per_mol_of_atoms": 0.33, "density_g_per_cm3": 12.69, "volume_Å3_per_atom": 16.28, "magnetic_order": "none", "formation_energy_with_spin_orbit_eV_per_atom": -0.77, "band_gap_with_spin_orbit_eV": 0.0, "states_at_fermi_level_with_spin_orbit_per_eV_per_atom": 0.14, "dimensions_of_bonding": 3, "is_polar": false, "nearest_neighbours_Å": {"Pd–Au": 2.77, "Zr–Rh": 2.77}, "neighbours": {"Zr": "4 Rh at 2.77 Å, 4 Pd at 2.86 Å and 4 Au at 2.92 Å [cuboctahedron]", "Rh": "4 Zr at 2.77 Å, 4 Au at 2.86 Å and 4 Pd at 2.92 Å [cuboctahedron]", "Pd": "4 Au at 2.77 Å, 4 Zr at 2.86 Å and 4 Rh at 2.92 Å [cuboctahedron]", "Au": "4 Pd at 2.77 Å, 4 Rh at 2.86 Å and 4 Zr at 2.92 Å [cuboctahedron]"}, "shortest_distances_of_other_pairs_Å": {"Zr–Zr": 3.83, "Rh–Rh": 3.83, "Pd–Pd": 3.83, "Au–Au": 3.83}, "lowest_mixture_of_other_formulas": [{"formula": "ZrRh2Au", "space_group": "P4/mmm", "share_of_atoms": 0.5, "formation_energy_eV_per_atom": -0.722, "structure_is_from": "Alexandria"}, {"formula": "ZrPd3", "space_group": "P6_3/mmc", "share_of_atoms": 0.25, "formation_energy_eV_per_atom": -0.847, "structure_is_from": "the Materials Project"}, {"formula": "ZrPdAu2", "space_group": "Pmmn", "share_of_atoms": 0.25, "formation_energy_eV_per_atom": -0.665, "structure_is_from": "OQMD"}], "energy_above_that_mixture_meV_per_atom": -15}, "structure": {"cell": {"a": 3.828, "b": 4.014, "c": 4.239}, "sites": [["Zr", "1a", 0, 0, 0], ["Rh", "1f", 0.5, 0.5, 0], ["Pd", "1d", 0.5, 0, 0.5], ["Au", "1g", 0, 0.5, 0.5]], "relaxed_in": "r²SCAN", "before_relaxation": {"source": "a calculated one from the Alexandria database", "space_group": "Pmmm", "cell": {"a": 3.863, "b": 4.044, "c": 4.284}, "sites": [["Zr", "1a", 0, 0, 0], ["Rh", "1f", 0.5, 0.5, 0], ["Pd", "1d", 0.5, 0, 0.5], ["Au", "1g", 0, 0.5, 0.5]]}}, "notes_on_the_results": {"notes": ["No lower state came from starting with parallel spins.", "Its electrons could fill whole bands, but these overlap the next by at least 1.41 eV."]}, "run_times": {"relaxation_and_ground_state": ["The learned potential PET-MAD, first guess at the structure, which DFT may not use (4 atoms): 12 s on 4 vCPUs (AMD EPYC).", "Our DFT code, r²SCAN single point, 4 runs (4 atoms): from 7 s (128 k-points, spin-polarised) to 9 s (490 k-points, spin-polarised, light settings) on 4 vCPUs (AMD EPYC), summing to 32 s.", "Our DFT code, r²SCAN relaxation (4 atoms, 588 k-points, 5 steps): 13 s on 4 vCPUs (AMD EPYC).", "Our DFT code, r²SCAN relaxation (4 atoms, 3,168 k-points, 4 steps): 17 s on 16 vCPUs (AMD EPYC).", "Our DFT code, r²SCAN single point with band energies (4 atoms, 672 k-points, bands at 524 k-points): 14 s on 4 vCPUs (AMD EPYC).", "Our DFT code, r²SCAN single point with density of states (4 atoms, 2,304 k-points): 23 s on 4 vCPUs (AMD EPYC).", "Our DFT code, r²SCAN+SOC single point with density of states (4 atoms, 2,304 k-points): 22 s on 16 vCPUs (AMD EPYC).", "Together these used 17 vCPU-minutes."]}}